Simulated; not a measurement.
{"formula": "La4Mg3Rh2", "space_group": "P2/m", "property": "electric field gradients and quadrupole couplings", "method": {"name": "r²SCAN", "program": "dft", "known_error": "In our tests on 74 crystals, 83 quadrupole couplings of various elements lay typically 10% from the measured ones, and within 25% four times in five, though small ones can be far off."}, "notes": ["The gradients are for atoms at rest. Vzz is the tensor's principal value of largest size. A coupling is the size of eQVzz/h, for the isotope's tabulated quadrupole moment Q (Stone, IAEA, INDC(NDS)-0833, 2021). A site's number counts its element's sites in the structure's order."], "caution": "Some of these results are doubtful; see the notes after them.", "structure": {"cell": {"a": 7.82, "b": 3.926, "c": 8.594, "beta": 107.76}, "sites": [["La", "2m", 0.0818, 0, 0.7161], ["La", "2m", 0.3979, 0, 0.172], ["Mg", "1b", 0, 0.5, 0], ["Mg", "2n", 0.3045, 0.5, 0.5104], ["Rh", "2n", 0.3235, 0.5, 0.8705]], "relaxed_in": "r²SCAN", "starting_structure": "a calculated one, made by putting other elements into a structure from the Materials Project or the Crystallography Open Database and relaxing it with the learned potential PET-OMat"}, "values": {"sites": {"La1": {"Vzz_1e21_V_per_m2": 8.45, "asymmetry": 0.64, "Vzz_axis": "at 57° to its shortest bond (to Rh)", "isotope": "139La", "quadrupole_coupling_size_MHz": 42.1, "highest_NQR_line_MHz": 8.63}, "La2": {"Vzz_1e21_V_per_m2": -2.96, "asymmetry": 0.63, "Vzz_axis": "along b", "isotope": "139La", "quadrupole_coupling_size_MHz": 14.7, "highest_NQR_line_MHz": 3.03}, "Mg1": {"Vzz_1e21_V_per_m2": -1.17, "asymmetry": 0.74, "isotope": "25Mg", "quadrupole_coupling_size_MHz": 5.65, "highest_NQR_line_MHz": 1.56}, "Mg2": {"Vzz_1e21_V_per_m2": -0.81, "asymmetry": 0.15, "isotope": "25Mg", "quadrupole_coupling_size_MHz": 3.9, "highest_NQR_line_MHz": 1.16}, "Rh": {"Vzz_1e21_V_per_m2": 11.4, "asymmetry": 0.85}}}, "ground_state": {"method": "r²SCAN", "program": "dft", "energy_above_hull_meV_per_atom": 17, "magnetic_order": "none"}, "notes_on_the_results": {"notes": ["At Mg1, Mg2 and Rh, a coarser mesh of k-points may change the gradient by up to a quarter, or by 0.04 × 10²¹ V/m² where it is small.", "Where the asymmetry is near 1, Vzz's sign and axis say little."]}, "run_times": {"this_property": ["r²SCAN single point with electric field gradients, 2 runs (9 atoms): 19 s (756 k-points) and 32 s (1,584 k-points) on 16 vCPUs (AMD EPYC)."]}}